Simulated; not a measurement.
{"film": "amorphous In–Ga–Zn oxide (In:Ga:Zn = 4:2:3)", "defect": "one H in an oxygen vacancy", "method": "Plane-wave PAW DFT in VASP 6.6.1, with the potentials In_d, Ga_d_GW, Zn, O and H, at 450 eV, in a periodic amorphous cell of about 72 metal atoms, made self-consistent at the one k-point (¼, ¼, ¼). Each run begins with a rough one in PBEsol, which in a charged cell gives a BRMIX warning, as it starts from neutral atoms. Every run is a single point at a structure that r²SCAN relaxed in our DFT code, in a cell that a learned potential had quenched. A defect's structure is a minimum from a search about one site. It needn't be the lowest there, nor its charge the stable one. The cell has one defect for about 100 O, and a uniform background cancels any charge. Its O are matched to the perfect film's by the least movement, which also names any vacant site, and a distance from the defect is from the nearest of that site and its H. r²SCAN and LAK are meta-GGAs, and HSE06 is a screened hybrid. A hyperfine coupling, as ESR or ENDOR sees it, is between the cell's one unpaired electron and a nucleus, with the atoms at rest, scalar relativity and no spin–orbit coupling. It has an isotropic (Fermi contact) part and a dipolar one, and its principal values include both. The core's polarisation is included for O, and left out for the metals. The nuclear g-factors are 5.586 for ¹H, −0.758 for ¹⁷O, 1.231 for ¹¹⁵In, 1.344 for ⁶⁹Ga and 0.350 for ⁶⁷Zn, from PySCF's table. An atom's spin is that within its own sphere, so the atoms' spins add up to less than one, and H's small sphere holds only about 37% of a neutral H atom's. The spread is the share of the atoms over which the spin lies, by the participation ratio of their spins' sizes. The pattern's standard deviation is that in field of all the ESR lines together, resolved splittings included, from the couplings of all the cell's In, Ga and H, taken as those isotopes, over all directions, at a g of 2 and in a much greater field. It isn't one line's width, and where one nucleus gives most of it, ESR may see separate lines. In, Ga and Zn count as bonded to O within 2.65, 2.35 and 2.5 Å, and to H within 2.45, 2.2 and 2.25, and H to O within 1.3.", "film's_making": "The film is modelled by 6 cubic, periodic and stoichiometric cells of 168 atoms, with no surface and no hydrogen of their own. A learned potential cooled each from a melt, at 10 K/ps from 1,900 to 700 K, at no pressure. 2 more of this film's cells were dropped for beginning to crystallise. r²SCAN relaxed the cells to zero pressure, though a cube keeps a shear stress of about 1 GPa, and aged them: it put a vacancy (neutral, and +2) or a proton at each O, or a hydride beside each metal atom, relaxed, undid that and relaxed again, and kept any form that was over 0.04 eV lower with no O–O or metal–metal bond. A wider search can still find lower ones. A sputtered or ALD film isn't made so, and its structure may differ.", "known_errors": "Such a form is almost never the stable one, and many sites have none. Of about 2,100, 99% lay over the mean of the two neighbouring charges in HSE06, and a neutral H atom by 1.7 to 3.2 eV. In eight small radicals in r²SCAN, each element's largest principal values were on average within 3% of those of PySCF with all electrons. In another, whose spin lies in a p orbital of O, r²SCAN's isotropic part there was 50% too large, and HSE06's 4%. At a Zn with spin in its d shell, the core's term that is left out can exceed the isotropic coupling. In six defects' cells in r²SCAN, four k-points moved the largest isotropic coupling by at most 3%, though in three the gap closed, so a larger cell, which wasn't tried, might not hold the electron so. LAK's and HSE06's values are at r²SCAN's structure, and would differ at their own. No second code has repeated a film.", "lab_check": "Against the largest principal values at ten nuclei, of interstitial Zn in ZnSe, H in CaF₂, muonium in MgO and the radicals ZnH, GaO and InO, HSE06's median miss was 5%, with eight within 30%, which passes our bars of 15% and three quarters. r²SCAN's was 5%, and LAK's 6%. But the only Ga and In among them, in GaO and InO, were 46 and 68% too small in HSE06, 30 and 44% in r²SCAN, and 10 and 12% in LAK. We found no measured coupling of a vacancy, or in a film.", "series": "Hyperfine couplings: single H atoms in oxygen vacancies in amorphous In–Ga–Zn oxide (In:Ga:Zn = 4:2:3)", "cell": {"name": "cell 2, site 107", "atoms_with_no_defect": "In32 Ga16 Zn24 O96", "side_Å": 12.93, "film's_density_g/cm³": 6.04}, "charge": "0", "hydrogen_is": "H on metal", "metals_about_the_vacant_site_in_the_perfect_film": "InGaZn2", "about_this_form": ["In r²SCAN this form's highest filled level lies over the conduction edge or within 0.3 eV of it, so in a larger cell the band may take its electrons."], "electrons": "one more than O²⁻, OH⁻, H⁻ and H₂ need", "spin's_spread": {"r²SCAN": 0.061, "LAK": 0.054, "HSE06": 0.043}, "atom_with_the_most_spin_in_its_sphere": {"r²SCAN": "In 18", "LAK": "In 18", "HSE06": "In 18"}, "nuclei,_which_are_any_H_and_the_atoms_with_the_most_spin_or_contact_density": [{"nucleus": "¹H of atom 167", "neighbours_(and_how_many_O_each_metal_has)": "Zn at 1.58 Å (3 O), Ga at 1.79 Å (4 O); nearest O at 2.39 and 2.56 Å", "spin_in_s,_p_and_d": {"r²SCAN": "0.006 0.000 0.000", "LAK": "0.005 0.000 0.000", "HSE06": "0.004 0.000 0.000"}, "isotropic_coupling_MHz": {"r²SCAN": 21.8, "LAK": 19.5, "HSE06": 17.2}, "principal_values_MHz": {"r²SCAN": [20.5, 20.7, 24.2], "LAK": [18.1, 18.3, 22.0], "HSE06": [15.7, 15.9, 20.0]}}, {"nucleus": "¹¹⁵In of atom 18", "neighbours": "O at 2.11, 2.13, 2.19 and 2.23 Å; nearest metal Ga at 3.12 Å", "from_the_defect_Å": 2.22, "in_the_perfect_film": "O at 2.10, 2.10, 2.11, 2.22 and 2.41 Å; nearest metal In at 3.29 Å", "moved_from_there_Å": 0.27, "spin_in_s,_p_and_d": {"r²SCAN": "0.101 0.058 0.006", "LAK": "0.111 0.064 0.003", "HSE06": "0.123 0.060 0.008"}, "isotropic_coupling_MHz": {"r²SCAN": 3147, "LAK": 3259, "HSE06": 3489}, "principal_values_MHz": {"r²SCAN": [3080, 3085, 3274], "LAK": [3185, 3189, 3403], "HSE06": [3415, 3419, 3633]}}, {"nucleus": "¹⁷O of atom 163", "neighbours_(and_how_many_O_each_metal_has)": "Ga at 1.97 Å (6 O), In at 2.10 Å (5 O), In at 2.11 Å (4 O)", "from_the_defect_Å": 3.18, "in_the_perfect_film": "Ga at 1.90 Å (4 O), In at 2.10 Å (5 O), In at 2.11 Å (5 O)", "moved_from_there_Å": 0.19, "spin_in_s,_p_and_d": {"r²SCAN": "0.007 0.048 0.000", "LAK": "0.008 0.055 0.000", "HSE06": "0.008 0.050 0.000"}, "isotropic_coupling_MHz": {"r²SCAN": -66.7, "LAK": -71.3, "HSE06": -71.2}, "principal_values_MHz": {"r²SCAN": [-57.2, -57.5, -85.3], "LAK": [-61.6, -61.8, -90.4], "HSE06": [-61.0, -61.4, -91.1]}}, {"nucleus": "¹⁷O of atom 125", "neighbours_(and_how_many_O_each_metal_has)": "Ga at 1.90 Å (4 O), Zn at 1.95 Å (4 O), In at 2.13 Å (4 O)", "from_the_defect_Å": 2.39, "in_the_perfect_film": "Ga at 1.88 Å (4 O), Zn at 2.05 Å (4 O), Zn at 2.06 Å (5 O), In at 2.41 Å (5 O)", "moved_from_there_Å": 1.51, "spin_in_s,_p_and_d": {"r²SCAN": "0.004 0.040 0.000", "LAK": "0.005 0.044 0.000", "HSE06": "0.005 0.043 0.000"}, "isotropic_coupling_MHz": {"r²SCAN": -39.9, "LAK": -42.9, "HSE06": -44.2}, "principal_values_MHz": {"r²SCAN": [-31.9, -32.0, -55.9], "LAK": [-34.8, -34.9, -59.1], "HSE06": [-35.4, -35.7, -61.6]}}, {"nucleus": "⁶⁷Zn of atom 56", "neighbours": "O at 1.94, 1.95, 1.98 and 2.35 Å; nearest metal Ga at 2.87 Å", "from_the_defect_Å": 1.92, "in_the_perfect_film": "O at 1.91, 1.92, 1.96 and 2.04 Å; nearest metal Ga at 2.86 Å", "moved_from_there_Å": 0.32, "spin_in_s,_p_and_d": {"r²SCAN": "0.017 0.013 0.006", "LAK": "0.015 0.012 0.007", "HSE06": "0.018 0.014 0.005"}, "isotropic_coupling_MHz": {"r²SCAN": 75.8, "LAK": 68.2, "HSE06": 78.4}, "principal_values_MHz": {"r²SCAN": [72.3, 73.4, 81.8], "LAK": [64.2, 65.4, 75.0], "HSE06": [74.7, 75.8, 84.8]}}, {"nucleus": "¹¹⁵In of atom 21", "neighbours": "O at 2.08, 2.11, 2.15, 2.17 and 2.20 Å; nearest metal Zn at 3.12 Å", "from_the_defect_Å": 2.37, "in_the_perfect_film": "O at 2.08, 2.14, 2.17, 2.22, 2.31 and 2.32 Å; nearest metal Ga at 3.00 Å", "moved_from_there_Å": 0.13, "spin_in_s,_p_and_d": {"r²SCAN": "0.006 0.001 0.001", "LAK": "0.005 0.000 0.001", "HSE06": "0.006 0.001 0.001"}, "isotropic_coupling_MHz": {"r²SCAN": 182, "LAK": 143, "HSE06": 171}, "principal_values_MHz": {"r²SCAN": [179, 180, 187], "LAK": [140, 141, 149], "HSE06": [167, 168, 177]}}, {"nucleus": "¹¹⁵In of atom 0", "neighbours": "O at 2.06, 2.07, 2.10, 2.15 and 2.34 Å; nearest metal Ga at 2.97 Å", "from_the_defect_Å": 4.13, "in_the_perfect_film": "O at 2.07, 2.11, 2.12, 2.20 and 2.20 Å; nearest metal Ga at 3.04 Å", "moved_from_there_Å": 0.19, "spin_in_s,_p_and_d": {"r²SCAN": "0.004 0.002 0.001", "LAK": "0.004 0.002 0.001", "HSE06": "0.004 0.003 0.001"}, "isotropic_coupling_MHz": {"r²SCAN": 133, "LAK": 109, "HSE06": 121}, "principal_values_MHz": {"r²SCAN": [129, 130, 139], "LAK": [105, 106, 115], "HSE06": [117, 118, 128]}}], "ESR_pattern's_standard_deviation_mT": {"whole": {"r²SCAN": 324.7, "LAK": 335.5, "HSE06": 359.3}, "without_the_nucleus_that_adds_most": {"r²SCAN": 33.2, "LAK": 25.7, "HSE06": 28.3}}, "run_times": ["r²SCAN single point with spin, and hyperfine couplings, in VASP (168 atoms): 1,536 s on 16 vCPUs (Intel Xeon).", "LAK single point with spin, and hyperfine couplings, in VASP (168 atoms): 2,562 s on 16 vCPUs (AMD EPYC).", "HSE06 single point with spin, and hyperfine couplings, in VASP (168 atoms): 3,660 s on 32 vCPUs (Intel Xeon)."]}